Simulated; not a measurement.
{"formula": "MgNi2O3", "space_group": "P-3m1", "property": "effective masses", "method": {"name": "r²SCAN+U without spin–orbit coupling or phonons, as the bare bands' conductivity masses, averaged over each edge's carriers at 300 K", "program": "The DFT code and BoltzTraP2 26.3.1", "known_error": "We have no test on magnets, whose masses depend strongly on the functional and the U."}, "notes": ["A carrier's mass is the harmonic mean over directions.", "The distance to the next band is the least at one k-point, among the states within 0.1 eV of the edge.", "The moments are held in their order, which a real crystal may have lost at 300 K. Another order, even of nearly the same energy, can halve or double a heavy mass.", "These masses can depend strongly on the U, and with the same U two codes differed by a quarter in one of our tests. Real carriers in such a crystal may hop as small polarons, which are left out.", "Coordinates of k are in the reciprocal axes of the conventional cell.", "The remaining notes are on the crystal's structure and ground state.", "In our tests on oxides of divalent Mn or Ni, the gap in r²SCAN with a U was mostly too narrow, by up to 1.8 eV.", "r²SCAN+U can choose the wrong magnetic order, or give one to a crystal that really has none."], "caution": "Some of these results are doubtful; see the notes after them.", "values": {"electron_mass_mₑ": 2.0, "electron_masses_by_direction_mₑ": {"in the ab plane": 1.8, "along c": 2.5}, "electron_density_of_states_mass_mₑ": 6.0, "effective_density_of_conduction_states_at_300_K_per_cm3": 3.7e+20, "conduction_bottom_at": "near k = (0.19, 0, 0.4)", "distance_to_the_next_conduction_band_of_its_spin_eV": 0.26, "hole_mass_mₑ": 2.7, "hole_masses_by_direction_mₑ": {"in the ab plane": 2.3, "along c": 3.9}, "hole_density_of_states_mass_mₑ": 4.8, "effective_density_of_valence_states_at_300_K_per_cm3": 2.6e+20, "valence_top_at": "A", "distance_to_the_next_valence_band_of_its_spin_eV": 0.0}, "structure": {"cell": {"a": 2.971, "c": 7.21}, "sites": [["Mg", "1a", 0, 0, 0], ["Ni", "2d", "1/3", "2/3", 0.3329], ["O", "1b", 0, 0, 0.5], ["O", "2d", "1/3", "2/3", 0.8353]], "relaxed_in": "r²SCAN+U (U = 2.4 eV on Ni)", "starting_structure": "a calculated one from the Open Quantum Materials Database"}, "ground_state": {"method": "r²SCAN+U", "program": "dft", "energy_above_hull_meV_per_atom": 11, "magnetic_order": "antiferromagnetic"}, "notes_on_the_results": {"notes": ["Two bands of one spin meet at the valence top.", "HSE06 puts the conduction bottom at Γ, so the electrons' masses may differ from these.", "The remaining notes are on the crystal's structure and ground state.", "Another structure of this formula, one from OQMD in space group Immm, lies 8 meV per atom below the crystal."]}, "run_times": {"this_property": ["r²SCAN+U single point with band energies, 3 runs (6 atoms, 735 k-points, spin-polarised): from 12 s (bands at 1 k-point) to 21 s (bands at 255 k-points) on 4 vCPUs (AMD EPYC), summing to 51 s.", "r²SCAN+U single point with band energies, 3 runs (6 atoms, 735 k-points, spin-polarised): from 11 s (bands at 320 k-points) to 15 s (bands at 290 k-points) on 16 vCPUs (AMD EPYC), summing to 38 s.", "BoltzTraP2, band interpolation and Boltzmann transport (6 atoms, 10 bands, 624 irreducible k-points): 19 s on 4 vCPUs (Intel Xeon).", "Together these used 15 vCPU-minutes."]}}